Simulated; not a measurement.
{"series": "IrO2*, on the clean faces of conductors", "what_changes": "the face", "about": "These values are gathered from the members' own records, and the series may have further members that aren't given here. A pair of members is compared in the methods that have both. The methods disagree on it if two put it in opposite orders, each by more than any stated margin, and it's otherwise too close to tell if one is within that margin. Signs are counted likewise. A percentage is null where the mean size is within the margin. Agreement between methods doesn't show that they're right.", "quantities": [{"quantity": "the energy of IrO2(g) → IrO2*, in eV", "methods_and_checks": ["Plane-wave PAW DFT. rev-vdW-DF2 made the structures and vibrations, from starts that learned potentials proposed, and r²SCAN+rVV10, optB88-vdW and RPBE are single points on those structures. optB88-vdW is close kin to rev-vdW-DF2, so their agreement shows little, and RPBE has no dispersion, so it binds large fragments too weakly. A star marks what is adsorbed. Each fragment is alone in its cell on a clean face, where a film that grows is crowded and rough. Energies are electronic, with no zero-point energy unless they say so. Against 9 binding energies of H, O and small molecules on Ru, Rh and Ir, derived from measurements, the mean absolute error was 0.33 eV (29% of the mean size) in rev-vdW-DF2, 0.49 (43%) in r²SCAN+rVV10, 0.33 (29%) in optB88-vdW and 0.29 (25%) in RPBE. In rev-vdW-DF2, all of them were too strong. RPBE's error is mostly that of NH₃ and two alkanes, which it binds too weakly or not at all. In rev-vdW-DF2, 7 differences between them of over 0.2 eV (0.61 on average) were 25% off, and 100% had the right sign. So rev-vdW-DF2 missed our pass mark (0.2 eV and 25%, with differences under 50% off and 85% right in sign). Trends between faces are barely tested. No measured case had a halogen, a precursor or a large ligand, or was on Mo or a compound. In all 26 whole reactions that were checked against tabulated enthalpies (of metal halides, carbonyls and RuO₄), all four methods put the way from the gaseous precursor to the film too far uphill, by a mean 1.6 to 1.9 eV a molecule (47% to 57% of the mean size). Their spread doesn't show this error, and how it's shared among the steps is unknown."], "members": [{"member": "Ir(100)", "rev-vdW-DF2": -4.99, "r²SCAN+rVV10": -5.47, "optB88-vdW": -4.91, "RPBE": -3.76}, {"member": "Ir(111)", "rev-vdW-DF2": -4.18, "r²SCAN+rVV10": -4.63, "optB88-vdW": -4.1, "RPBE": -3.12}, {"member": "Ir(211)", "rev-vdW-DF2": -5.39, "r²SCAN+rVV10": -6.03, "optB88-vdW": -5.22, "RPBE": -3.99}], "agreement": {"margin": 0.05, "all methods but RPBE": {"on_each_member's_sign": {"agree": 3, "disagree": 0}, "on_each_pair's_order": {"agree": 3, "disagree": 0}}, "all methods": {"on_each_member's_sign": {"agree": 3, "disagree": 0}, "on_each_pair's_order": {"agree": 3, "disagree": 0}}, "r²SCAN+rVV10 against rev-vdW-DF2": {"on_each_member's_sign": {"agree": 3, "disagree": 0}, "on_each_pair's_order": {"agree": 3, "disagree": 0}, "mean_difference": -0.523, "mean_absolute_difference_as_percent_of_the_mean_size": 10.8, "mean_absolute_difference_in_changes_between_members_as_percent_of_their_mean_size": 15.7}, "optB88-vdW against rev-vdW-DF2": {"on_each_member's_sign": {"agree": 3, "disagree": 0}, "on_each_pair's_order": {"agree": 3, "disagree": 0}, "mean_difference": 0.11, "mean_absolute_difference_as_percent_of_the_mean_size": 2.3, "mean_absolute_difference_in_changes_between_members_as_percent_of_their_mean_size": 7.4}, "RPBE against rev-vdW-DF2": {"on_each_member's_sign": {"agree": 3, "disagree": 0}, "on_each_pair's_order": {"agree": 3, "disagree": 0}, "mean_difference": 1.23, "mean_absolute_difference_as_percent_of_the_mean_size": 25.3, "mean_absolute_difference_in_changes_between_members_as_percent_of_their_mean_size": 28.1}}}]}